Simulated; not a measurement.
{"formula": "VCo2Ni", "space_group": "R-3m", "property": "magnetic ground state among collinear orders", "method": {"name": "r²SCAN", "program": "dft", "known_error": "On metals of V to Ni other than oxides and halides in our tests, it told rightly whether a magnet has a net moment or is an antiferromagnet in 82 of 96, made strong magnets' net moments 14% too large on average, and gave moments to 13 of 22 that have no magnetic order. Its competing phases and elements may have used one too. Put on one zero, their energies agreed within 0.13 meV per atom in nine of ten, but about one magnetic run in fifty ended in another state."}, "notes": ["The moments are spins alone, and a site's is that within a sphere whose radius is about 0.4 of its atom's shortest bond.", "A label such as V1 counts that element's sites, in the structure's order.", "Moments that are too large can reverse the polarisation's sign, as they do in iron.", "r²SCAN puts the magnetic metals Cr, Fe and Co too low in energy beside many of their compounds, so one that has been made can seem unstable, most of all where that element is among its competing phases.", "In our tests r²SCAN made most magnetic metals' net moments too large, a few by over half. A weak moment can be several times too large, and even a large one may not be real."], "caution": "Some of these results are doubtful; see the notes after them.", "values": {"magnetic_order": "ferrimagnetic", "kind_of_order_is_decided_in_this_method": true, "net_moment_μB_per_formula_unit": 1.14, "magnetisation_T": 0.3, "site_moments_μB": {"V1": -1.02, "V2": -0.94, "Co": 1.13, "Ni": 0.22}, "spin_polarisation_at_fermi_level_percent": -37, "list_of_orders": [{"order": "the ground state's order (spins opposed in all of the Co–V2 pairs at 2.41 Å, none of the Co–Co pairs at 2.43 Å, none at 2.47 Å and all of the Co–V2 pairs at 2.49 Å)", "energy_meV_per_magnetic_atom": 0}, {"order": "spins opposed in none of the Co–Co pairs at 2.43 Å and all at 2.47 Å (0.8 μB on only 1/3 of the V)", "energy_meV_per_magnetic_atom": 54}, {"order": "spins opposed in none of the Co–V2 pairs at 2.41 Å, none of the Co–Co pairs at 2.43 Å, all at 2.47 Å and all of the Co–V2 pairs at 2.49 Å (0.2 to 0.8 μB on V)", "energy_meV_per_magnetic_atom": 54}]}, "structure": {"cell": {"a": 4.981, "c": 18.209}, "sites": [["V", "3a", 0, 0, 0], ["V", "6c", 0, 0, 0.2159], ["Co", "18h", 0.1628, 0.8372, 0.5559], ["Ni", "9e", 0.5, 0, 0]], "relaxed_in": "r²SCAN", "starting_structure": "a calculated one from the Materials Project"}, "ground_state": {"method": "r²SCAN", "program": "dft", "energy_above_hull_meV_per_atom": 14}, "notes_on_the_results": {"notes": ["By their coarse meshes of k-points, the list's energies can be several meV off.", "The polarisation is averaged over about 0.1 eV, and is negative since it favours the minority spin.", "Spins are opposed in all of the Co–V2 pairs at 2.41 Å and in none of the Co–Co pairs at 2.43 Å.", "This is the lowest state found from 52 collinear starts. The list's distances and energies, per V or Co atom, are from rougher runs with fewer k-points, on the structure relaxed from parallel spins. Some spins of a parallel start turned over by themselves, so there is no relaxed parallel state to compare with. The list leaves out further states, from +56 up."]}}